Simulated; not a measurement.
{"formula": "Mg3Ag2Al4", "space_group": "C2/m", "property": "electric field gradients and quadrupole couplings", "method": {"name": "r²SCAN", "program": "dft", "known_error": "In our tests on 74 crystals, 83 quadrupole couplings of various elements lay typically 10% from the measured ones, and within 25% four times in five, though small ones can be far off."}, "notes": ["The gradients are for atoms at rest. Vzz is the tensor's principal value of largest size. A coupling is the size of eQVzz/h, for the isotope's tabulated quadrupole moment Q (Stone, IAEA, INDC(NDS)-0833, 2021). A site's number counts its element's sites in the structure's order."], "caution": "Some of these results are doubtful; see the notes after them.", "values": {"sites": {"Mg1": {"Vzz_1e21_V_per_m2": -0.81, "asymmetry": 0.67, "isotope": "25Mg", "quadrupole_coupling_size_MHz": 3.87, "highest_NQR_line_MHz": 1.08}, "Mg2": {"Vzz_1e21_V_per_m2": 1.32, "asymmetry": 0.76, "isotope": "25Mg", "quadrupole_coupling_size_MHz": 6.37, "highest_NQR_line_MHz": 1.75}, "Ag": {"Vzz_1e21_V_per_m2": 2.64, "asymmetry": 0.71}, "Al1": {"Vzz_1e21_V_per_m2": -1.37, "asymmetry": 0.09, "Vzz_axis": "towards a neighbouring Al", "isotope": "27Al", "quadrupole_coupling_size_MHz": 4.85, "highest_NQR_line_MHz": 1.45}, "Al2": {"Vzz_1e21_V_per_m2": -1.01, "asymmetry": 0.94, "Vzz_axis": "at 36° to its shortest bond (to Al)", "isotope": "27Al", "quadrupole_coupling_size_MHz": 3.57, "highest_NQR_line_MHz": 0.954}}}, "structure": {"cell": {"a": 17.182, "b": 3.011, "c": 7.09, "beta": 111.76}, "sites": [["Mg", "2a", 0, 0, 0], ["Mg", "4i", 0.1226, 0, 0.4403], ["Ag", "4i", 0.3489, 0, 0.8736], ["Al", "4i", 0.2841, 0, 0.1812], ["Al", "4i", 0.4513, 0, 0.2957]], "relaxed_in": "r²SCAN", "starting_structure": "a calculated one from the Alexandria database"}, "ground_state": {"method": "r²SCAN", "program": "dft", "energy_above_hull_meV_per_atom": 120, "magnetic_order": "none"}, "notes_on_the_results": {"notes": ["By Löwdin's projections, Al1's p orbital along the axis of Vzz holds 0.90 electrons, and the two across it 0.84 each on average; Al2's p orbital along the axis of Vzz holds 0.89 electrons, and the two across it 0.92 each on average. These counts move charge from anions to cations, so they compare only between sites with like neighbours, and to about 0.03 electron. In our tests an imbalance of under 0.2 electron followed the gradient poorly.", "At Mg1, Mg2 and Ag, a coarser mesh of k-points may change the gradient by up to a quarter, or by 0.04 × 10²¹ V/m² where it is small.", "Where the asymmetry is near 1, Vzz's sign and axis say little."]}, "run_times": {"this_property": ["r²SCAN single point with electric field gradients, 2 runs (9 atoms): 19 s (1,080 k-points) and 32 s (2,560 k-points) on 16 vCPUs (Intel Xeon).", "r²SCAN single point (9 atoms, 512 k-points): 12 s on 16 vCPUs (Intel Xeon).", "Together these used 17 vCPU-minutes."]}}